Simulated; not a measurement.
{"formula": "CsTlPbF6", "space_group": "P312", "property": "spin–orbit splittings at the band edges", "method": {"name": "r²SCAN with spin–orbit coupling", "program": "dft", "known_error": "In our tests on 11 semiconductors with no atom heavier than tellurium, r²SCAN's split-off energies were typically 5% under the measured ones (in Carrier and Wei, arXiv:cond-mat/0403409), while its gaps are usually too narrow, and its spin splittings have had only one test against measurement (Sakano et al., arXiv:1205.3005)."}, "notes": ["The bands, and so the gap, were made self-consistent with spin–orbit coupling, with no atom moved.", "Coordinates of k are in the reciprocal axes of the conventional cell.", "The remaining notes are on the crystal's structure and ground state.", "The gap of a halide in r²SCAN is typically 25 to 35% too narrow, by our tests."], "structure": {"cell": {"a": 6.358, "c": 6.037}, "sites": [["Cs", "1a", 0, 0, 0], ["Tl", "1d", "1/3", "2/3", 0.5], ["Pb", "1f", "2/3", "1/3", 0.5], ["F", "6l", 0.0302, 0.396, 0.3034]], "relaxed_in": "r²SCAN", "starting_structure": "a calculated one from the Alexandria database"}, "values": {"r²SCAN_gap_without_the_coupling_eV": 3.64, "r²SCAN_gap_with_the_coupling_eV": 3.57, "valence_top_at": "near k = (0.33, 0.33, 0.33)", "conduction_bottom_at": "near k = (0.67, −0.33, 0.25)", "valence_spin_splitting_meV": 1, "conduction_spin_splitting_meV": 88}, "ground_state": {"method": "r²SCAN", "program": "dft", "energy_above_hull_meV_per_atom": 64, "magnetic_order": "none"}, "notes_on_the_results": {"notes": ["Without the coupling, neither edge is a threefold level that lies clear of the other bands, so no split-off energy is given.", "Spins at the valence edge: the band's two branches lie 1.3 meV apart. The edge is a valley away from the k-points at which time reversal makes them meet, so it has no linear coefficient.", "Spins at the conduction edge: the band's two branches lie 88 meV apart, with their spins along [0 0 1]. The edge is a valley away from the k-points at which time reversal makes them meet, so it has no linear coefficient. Of such points the band comes nearest to the edge at M, 65 meV higher, near which its branches part by 2αk, with α of 0.16 eV Å roughly along [0 1 0] and next to nothing across it."]}, "run_times": {"this_property": ["r²SCAN+SOC single point with band energies (9 atoms, 4×4×4 k-mesh, with a search for the band edges over many further k-points): 17 s on 16 vCPUs (Intel Xeon)."]}}